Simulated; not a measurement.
{"formula": "C6H6CdN8O4", "space_group": "C2/c", "property": "Bader charges", "method": {"name": "r²SCAN+rVV10, with Bader's analysis of the density", "program": "our DFT code", "known_error": "In our tests on over 100 crystals, our DFT code's and VASP's mean charges of an element differed by 0.01 e in the median, and by about 0.3 e at most, in perchlorates, where our DFT code's match a calculation with all the electrons."}, "notes": ["Sites are numbered by element in the order of the structure's list, and are given only where an element's atoms differ by 0.05 e or more.", "A Bader charge is not an oxidation state: in a salt it's usually smaller, and in an alloy it also counts how the atoms share the space.", "Our own script averages the atoms' charges, and gives any maximum of the density on a bond between two like atoms of a non-metal or metalloid to those atoms.", "The remaining notes are on the crystal's structure and ground state.", "The gap in r²SCAN+rVV10 is typically 20 to 30% too narrow, by our tests."], "structure": {"cell": {"a": 14.634, "b": 8.61, "c": 9.43, "beta": 117.33}, "sites": [["Cd", "4e", 0, 0.0374, 0.25], ["C", "8f", 0.0334, 0.2341, 0.5482], ["C", "8f", 0.0882, 0.3557, 0.6789], ["C", "8f", 0.2241, 0.106, 0.245], ["O", "8f", 0.0337, 0.1541, 0.9377], ["O", "8f", 0.0573, 0.2278, 0.4369], ["N", "8f", 0.1629, 0.4736, 0.055], ["N", "8f", 0.1747, 0.0231, 0.3056], ["N", "8f", 0.1757, 0.4241, 0.6702], ["N", "8f", 0.2469, 0.0576, 0.9297], ["H", "8f", 0.0332, 0.4481, 0.6629], ["H", "8f", 0.1138, 0.3044, 0.7967], ["H", "8f", 0.1898, 0.1795, 0.141]], "relaxed_in": "r²SCAN+rVV10", "starting_structure": "a measured one from the Crystallography Open Database"}, "values": {"mean_charges_e": {"Cd": 1.41, "C": 1.06, "O": -1.27, "N": -0.46, "H": 0.16}, "charges_of_unlike_sites_e": {"C1": 1.79, "C2": 0.31, "C3": 1.08, "N1": -0.08, "N2": -0.79, "N3": -0.88, "N4": -0.09, "H1": 0.11, "H2": 0.13, "H3": 0.23}, "mean_basin_volumes_Å3": {"Cd": 14.7, "C": 7.2, "O": 16.4, "N": 12.3, "H": 5.0}}, "ground_state": {"method": "r²SCAN+rVV10", "program": "our DFT code", "energy_above_hull_meV_per_atom": 278, "magnetic_order": "none"}, "notes_on_the_results": {"notes": ["The basins leave out 5% of the cell, where the density is under 0.001 electrons per bohr³."]}, "run_times": {"this_property": ["Our DFT code, r²SCAN+rVV10 single point with Bader charges (50 atoms, 72 k-points): 32 s on 16 vCPUs (AMD EPYC)."]}}